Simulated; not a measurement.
{"formula": "VO", "space_group": "Pmmn", "property": "relaxed structure and ground state", "method": {"name": "PBE", "program": "dft", "in_general": "The crystal is relaxed with density functional theory in a plane-wave PAW code, using PBE, a GGA functional, with spin. DFT starts from a learned potential's guess (PET-MAD or PET-OMat) where that lies near the starting structure, and from the starting structure too where the guess goes far. A few collinear magnetic orders are tried wherever a moment survives, and the relaxation keeps the starting symmetry unless such an order lowers it. All this is at 0 K, for perfectly ordered crystals, without zero-point energy, spin–orbit coupling, a Hubbard U or long-range dispersion forces.", "caveats": ["Real VO has many of both its V and its O sites empty. This is the ideal structure, with none empty."]}, "caution": "Some of these results are doubtful; see the notes after them.", "values": {"volume_Å3_per_atom": 9.54, "density_g_per_cm3": 5.83, "formation_energy_eV_per_atom": -1.663, "band_gap_eV": 0.54, "least_direct_gap_eV": 0.81, "magnetic_order": "antiferromagnetic", "net_spin_moment_μB_per_formula_unit": 0.0, "largest_atomic_spin_moment_μB": 1.72}, "structure": {"origin_choice": 2, "cell": {"a": 3.184, "b": 4.182, "c": 2.866}, "sites": [["V", "2a", 0.25, 0.25, 0.1869], ["O", "2b", 0.25, 0.75, 0.3045]], "relaxed_in": "PBE", "starting_structure": "a calculated one from the Materials Project", "before_relaxation": {"space_group": "Fm-3m", "cell": {"a": 4.419}, "sites": [["V", "4a", 0, 0, 0], ["O", "4b", 0.5, 0.5, 0.5]]}}, "notes_on_the_results": {"notes": ["Relaxed VO: space group Pmmn, 4 atoms in the primitive cell, 9.54 Å³ per atom, 5.83 g/cm³", "The crystal began in space group Fm-3m with 2 atoms in the primitive cell, and lost some of that symmetry.", "Neighbours: V has 6 O (2 at 2.12, 2 at 2.13 and 2 at 2.16 Å) and 6 V (4 at 2.84 and 2 at 2.87 Å) [VO₆ octahedron, angles 84 to 97°]. O has 6 V (2 at 2.12, 2 at 2.13 and 2 at 2.16 Å).", "Formation energy: −1.663 eV per atom, from bcc V (space group Im-3m) and O₂ molecules.", "Magnetism: antiferromagnetic, with no net moment. Spins are opposed in all of the V–V pairs at 2.84 Å and in all at 2.87 Å. The spins form (001) layers 1.1 to 1.8 Å apart, two up and two down. In the usual cubic axes of the undistorted crystal, they are (110) layers. The pairs that O bridges at over 140° are V–O–V at 4.18 Å (162°), all parallel; and V–O–V at 4.28 Å (179°), all opposed. The moments within atomic spheres, whose radii are about 0.4 of each atom's shortest bond and so grow with it, are V ±1.72 μB.", "This is the lowest state found from 17 collinear starts. On the structure relaxed from parallel spins, rougher runs with fewer k-points give the states these energies in meV per V, by the share of V–V pairs that are opposed: 2/3 at 3.00 Å and 1/3 at 4.24 Å, −340; 2/3 at 3.00 Å and none at 4.24 Å, −317; 7/12 at 3.00 Å and half at 4.24 Å, −254; this order (half at 3.00 Å and 2/3 at 4.24 Å), −249; half at 3.00 Å and all at 4.24 Å, −194; parallel (1.3 μB on V), 0. With each relaxed and with the full k-points, this state lies 480 meV per V below parallel spins. The order that is lowest in the list was relaxed too, and ended clearly higher. The list leaves out further states, from −165 up.", "The starting symmetry leaves electrons in a partly filled degenerate level, which this order's lower symmetry splits. Parallel spins weren't found with it split alike, so the difference between the two isn't a coupling of spins alone, and isn't counted as one.", "Band gap (PBE): 0.54 eV, indirect. The least direct gap is 0.81 eV. That is in the zone of the magnetic cell, which is twice as large as the crystal's primitive cell and folds its bands."]}, "run_times": {"this_calculation": ["The learned potential PET-OMat, first guess at the structure, which DFT may not use (2 atoms): 6 s on 4 vCPUs (AMD EPYC).", "PBE single point, 24 runs: from 1 s (2 atoms, 432 k-points, spin-polarised) to 26 s (8 atoms, 256 k-points, spin-polarised, light settings) on 4 vCPUs, summing to 2.9 min.", "PBE relaxation, 7 runs (spin-polarised): from 8 s (4 atoms, 500 k-points, 2 steps) to 77 s (8 atoms, 432 k-points, 11 steps) on 4 vCPUs (Intel Xeon), summing to 3.8 min.", "PBE relaxation (8 atoms, 490 k-points, spin-polarised, 11 steps): 44 s on 16 vCPUs (AMD EPYC).", "PBE single point with band energies (8 atoms, 490 k-points, bands at 283 k-points, spin-polarised): 17 s on 16 vCPUs (AMD EPYC).", "PBE single point with band energies, 2 runs (8 atoms, 490 k-points, spin-polarised): 32 s (bands at 10 k-points) and 40 s (bands at 59 k-points) on 4 vCPUs (AMD EPYC).", "Together these used 48 vCPU-minutes."]}}